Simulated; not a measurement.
{"formula": "Sc2Fe2CP2", "space_group": "C2/m", "property": "orbital make-up of the electronic states", "method": {"name": "r²SCAN, with Löwdin's projections of the states", "program": "our DFT code", "known_error": "In our tests on 61 crystals, our DFT code and VASP agreed within 0.05 eV on a centre and 1 point on a share nine times in ten, but another choice of orbitals often changes a share by 10 to 60% of itself, and typically moves a centre by 0.1 eV, or by 0.3 for an early metal's d and 0.7 for a metal's p."}, "notes": ["Our DFT code projects the states on free atoms' orbitals, made orthogonal by Löwdin's method, and our own script averages over energy, so counts and shares are approximate.", "A shell's centre is the mean energy of the middle 80% of its filled states, over all its element's atoms, and its marks are the means around their 10% and 90% points. Its count includes its share of the bonds, so a formally empty shell has one too.", "Energies are from the Fermi level, and states are counted down to −12 eV, or −17 for Sc 3d, C 2p and P 3p. A shell may have gaps between its marks, so its centre is a mean and needn't be a level. Weight in a distant band can pull a mark far out, and the centre too.", "Densities of states are of both spins, and are converged to about 5%, except beside narrow peaks and in dips. Those at the Fermi level are averaged over about 0.1 eV, so beside a steep edge they take in its tail.", "The rest of the states lies in shells that aren't named, such as most elements' outer s, or in no orbital, as between the atoms. Most metals' empty p shells aren't projected on, so their neighbours' counts and shares take in part of that weight.", "The d shell of Sc is wide enough to take in part of the neighbours' states, so its weight in the filled states and at the Fermi level can be too high.", "The remaining notes are on the crystal's structure and ground state.", "r²SCAN puts the magnetic metals Cr, Fe and Co too low in energy beside many of their compounds, so one that has been made can seem unstable, most of all where that element is among its competing phases."], "caution": "The crystal's structure or ground state is in some doubt; see the notes after the results.", "structure": {"cell": {"a": 10.121, "b": 3.657, "c": 6.255, "beta": 127.63}, "sites": [["Sc", "4i", 0.4363, 0, 0.7004], ["Fe", "4i", 0.2026, 0, 0.0921], ["C", "2a", 0, 0, 0], ["P", "4i", 0.1626, 0, 0.6973]], "relaxed_in": "r²SCAN", "starting_structure": "a calculated one from the Alexandria database"}, "values": {"filled_shells": {"Sc 3d": {"electrons_per_atom": 2.0, "centre_eV": -2.92, "lower_mark_eV": null, "upper_mark_eV": -0.5}, "Fe 3d": {"electrons_per_atom": 7.0, "centre_eV": -2.72, "lower_mark_eV": -5.3, "upper_mark_eV": -0.8}, "C 2p": {"electrons_per_atom": 3.3, "centre_eV": -4.45, "lower_mark_eV": -6.0, "upper_mark_eV": -2.4}, "P 3p": {"electrons_per_atom": 3.7, "centre_eV": -4.95, "lower_mark_eV": -6.7, "upper_mark_eV": -2.5}}, "states_at_the_fermi_level_per_eV_per_atom": 0.48, "mean_states_per_eV_per_atom_in_ranges_from_the_fermi_level": {"−1.5 to 0 eV": 0.58, "−0.3 to 0 eV": 0.43, "0 to 0.3 eV": 0.52, "0 to 1.5 eV": 0.6}, "shares_at_the_fermi_level_percent": {"Fe 3d": 47, "Sc 3d": 34, "P 3p": 9, "C 2p": 4, "the rest": 6}, "states_at_the_fermi_level_per_eV_per_atom_of_its_element": {"Sc 3d": 0.57, "Fe 3d": 0.79, "C 2p": 0.12, "P 3p": 0.15}}, "ground_state": {"method": "r²SCAN", "program": "our DFT code", "energy_above_hull_meV_per_atom": 137, "magnetic_order": "antiferromagnetic"}, "notes_on_the_results": {"notes": ["Part of Sc 3d lies far down, among the s bands, which pull its lower mark down to −8.7 eV, so that isn't given as a value.", "Within 1.5 eV of the Fermi level the density of states, per eV and atom and averaged over about 0.1 eV, is highest (0.88) at −1.35 eV. It stays above half of that from −2.43 to −0.58 eV, which reaches beyond those 1.5 eV. Within 1.5 eV of the Fermi level it is lowest (0.32) at −0.40 eV.", "The remaining notes are on the crystal's structure and ground state.", "DFT often gives a metal weak moments that the real one lacks, so this one's may not be real."]}, "run_times": {"this_property": ["Our DFT code, r²SCAN single point with density of states (14 atoms, 294 k-points, 1,859-point k-mesh for the density of states, spin-polarised): 2.3 min on 16 vCPUs (AMD EPYC)."]}}